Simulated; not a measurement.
{"formula": "Cu2MnGeTe4", "space_group": "I-42m", "property": "infrared spectrum", "method": {"name": "r²SCAN+U+rVV10 (U = 1.7 eV on Mn), from the harmonic vibrations at Γ and the Born charges, with those charges from Berry phases, and with the electronic permittivity in PBEsol+U (U = 3.9 eV on Mn)", "program": "dft", "known_error": "In our tests of r²SCAN on 200 measured infrared and Raman lines of 41 crystals, half of the frequencies were within 1.6% and nine in ten within 7%, soft ones worst, but no intensity was compared with a measurement; none of those tests was on a magnet or was in r²SCAN+U+rVV10."}, "notes": ["By symmetry, the optical modes are 2A1 + 2B1, seen in Raman spectra alone; 4B2 + 6E, seen in both Raman and infrared spectra; and A2, seen in neither.", "Only a few kinds of bond are examined in naming a mode's motion, so it may also stretch others.", "The magnetic order has less symmetry than the atoms, and the modes are averaged over its domains, so any splitting that it causes is left out.", "The lines are at their harmonic, transverse frequencies. Stability away from Γ wasn't calculated. Intensities are areas, averaged over directions and for a mole of the formula as it's written. A relative one has the largest as 100, and is null where symmetry forbids the line. Brackets give the direction of the field that is absorbed. Only the main shares of the kinetic energy are given.", "The remaining notes are on the crystal's structure and ground state.", "The ground state's band edges weren't searched for again with spin–orbit coupling, so its gap with that may be too wide. The ground state's two gaps alone don't show whether spin–orbit coupling has inverted the bands.", "r²SCAN+rVV10 can choose the wrong magnetic order, or give one to a crystal that really has none."], "caution": "Some of these results are doubtful; see the notes after them.", "values": {"infrared_active_lines": 10, "strongest_line_cm-1": null}, "structure": {"cell": {"a": 6.079, "c": 11.873}, "sites": [["Cu", "4d", 0, 0.5, 0.25], ["Mn", "2a", 0, 0, 0], ["Ge", "2b", 0, 0, 0.5], ["Te", "8i", 0.2433, 0.2433, 0.3658]], "relaxed_in": "r²SCAN+rVV10", "starting_structure": "a calculated one from the Materials Project"}, "ground_state": {"method": "r²SCAN+rVV10", "program": "dft", "energy_above_hull_meV_per_atom": 26, "magnetic_order": "antiferromagnetic"}, "notes_on_the_results": {"notes": ["In r²SCAN+rVV10 the gap is under 0.3 eV, so the crystal was relaxed again in r²SCAN+U+rVV10, with a U of 1.7 eV on Mn. These results are for that crystal, and the structure that is given is the one from which it began. The new cell is 0.8% larger, and its gap on the k-mesh is 0.36 eV. HSE06 gave no electronic permittivity. The response to a field didn't converge with the k-points of our usual mesh, and no finer one was run. So PBEsol stood in for HSE06, with a U of 3.9 eV on Mn. In our tests PBEsol+U's value was 8 to 34% above HSE06's in seven magnets, and 81% in one with a narrow gap, so it doesn't compare well with another crystal's in HSE06. In PBEsol+U the least direct gap is only 0.11 eV, under our limit of 0.3 eV, below which the response to a field may not be converged. The response to a field didn't converge with the k-points. The DFT code puts the error of ε∞ at 11. So the spectrum's numbers are only as calculated, and none but the number of lines counts as a value.", "The Born charges, as means over directions and each element's atoms, are 0.70 for Cu, 1.96 for Mn, 2.22 for Ge and −1.39 for Te. A line's dipole needn't follow from the mean Born charges, since their principal values run from 1.52 to 2.19 for Mn and from −2.24 to −0.91 for Te.", "Spin–orbit coupling may invert the bands, and these values, which leave it out, could then be far off.", "The remaining notes are on the crystal's structure and ground state.", "Calculated moments can open a gap as narrow as this crystal's in one that is really a metal, as r²SCAN's do in TaSe₂, though a real gap may also be wider."]}, "run_times": {"this_property": ["r²SCAN+U+rVV10 single point, 4 runs (16 atoms, spin-polarised): from 10 s (24 k-points) to 35 s (120 k-points) on 16 vCPUs (AMD EPYC), summing to 83 s.", "r²SCAN+U+rVV10 single point, 2 runs (16 atoms, 15 k-points, spin-polarised, light settings): 17 to 21 s each on 4 vCPUs (AMD EPYC).", "r²SCAN+U+rVV10 search for the lowest filling of the orbitals, 2 runs (16 atoms, 9 k-points, spin-polarised, light settings): 35 to 50 s each on 4 vCPUs (AMD EPYC).", "r²SCAN+U+rVV10 relaxation (16 atoms, 60 k-points, spin-polarised, 5 steps): 30 s on 16 vCPUs (AMD EPYC).", "r²SCAN+U+rVV10 single point with band energies, 2 runs (16 atoms, 98 k-points, spin-polarised): 42 s (bands at 12 k-points) and 84 s (bands at 102 k-points) on 16 vCPUs (AMD EPYC).", "r²SCAN+U+rVV10 finite-difference Γ-point phonons with their ground state (16 atoms, 98 k-points, spin-polarised): 27 min on 16 vCPUs (AMD EPYC).", "r²SCAN+U+rVV10 single point with Berry-phase polarisation, 25 runs (16 atoms, 6×6×6 k-mesh, spin-polarised): 1.7 to 2.8 min each on 16 vCPUs (AMD EPYC), summing to 59 min.", "HSE06 single point (16 atoms, 25 k-points, spin-polarised): 16 min on 16 vCPUs (AMD EPYC).", "HSE06 DFPT permittivity and Born charges with their ground state (16 atoms, 25 k-points, spin-polarised): 82 min on 32 vCPUs (AMD EPYC).", "PBEsol+U single point, 4 runs (16 atoms, spin-polarised): from 14 s (15 k-points, light settings) to 33 s (24 k-points) on 4 vCPUs (AMD EPYC), summing to 82 s.", "PBEsol+U single point (16 atoms, 98 k-points, spin-polarised): 23 s on 16 vCPUs (AMD EPYC).", "PBEsol+U search for the lowest filling of the orbitals, 2 runs (16 atoms, 9 k-points, spin-polarised, light settings): 18 to 19 s each on 4 vCPUs (AMD EPYC).", "PBEsol+U single point with band energies, 2 runs (16 atoms, 98 k-points, spin-polarised): 21 s (bands at 5 k-points) and 67 s (bands at 102 k-points) on 16 vCPUs (AMD EPYC).", "PBEsol+U DFPT permittivity and Born charges with their ground state, 2 runs (16 atoms, spin-polarised): 54 min (98 k-points) and 2.5 h (400 k-points) on 32 vCPUs (Intel Xeon).", "Together these used 182 vCPU-hours."]}}